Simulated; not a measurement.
{"material": "amorphous Al₀.₈La₀.₂O₁.₂₉N₀.₁₄ on GaN", "family": "amorphous insulators on GaN and silicon carbide", "design": {"channel": "GaN", "host": "Al", "guest": "La", "share": 0.2, "nitrogen": 0.1}, "what": "one periodic stack of amorphous Al₀.₈La₀.₂O₁.₂₉N₀.₁₄ and GaN(0001), with two interfaces", "formula": "Al40Ga120La10H18N128O72", "method": "Quenched from the melt with the learned potential PET-MAD, and partly relaxed in r²SCAN with the channel's inner planes held. The barriers use this stack's line-up, HSE06 edges for the channel, and dielectric-dependent PBE0 edges for the vibrating glass. The channel is two mirrored halves, whose backs are capped with hydrogen and face each other across a gap.", "check_against_measurements": {"summary": "Barriers for holes were compared with 18 photoemission values from three groups, mostly of simple oxides on GaN. A change of insulator within one group's values was 0.63 eV off, against 1.03 eV for predicting no change, but among the metal oxides alone it was hardly better than predicting no change. Barriers for electrons failed the same check (1.6 eV off, no better than no change), and oxynitrides, the interface's own dipole and the other properties are unchecked.", "properties": {"barrier for holes": {"bar": "missed, with an error in a change of 0.63 eV, where 0.5 was allowed and predicting no change gives 1.03", "least_change_taken_as_resolved": "0.65 eV"}}, "failed": {"barrier for electrons": "an error in a change of 1.63 eV, against a bar of 0.50 and 1.60 for predicting no change"}}, "known_limit": "Against 12 measured cases on GaN and SiC, ten of this method's conduction edges were within about 0.8 eV, as often high as low. MgO's was about 3 eV too low, and that of an oxide of Al and Ti 1.5 eV too high. So a change in the barrier for electrons between insulators was no better than predicting none.", "caveats": ["By our own rule, a cell is partly crystallised if its cations' strongest Bragg peak is over half a perfect crystal's. Glassy ones have 0.15 to 0.4 of it, and some lie between.", "The hybrid's gaps of these glasses can miss those of real films by about 2 eV either way. Silica's is 9.9 eV against a measured 8.9 (Afanas'ev and Stesmans, 2000), and MgO's barriers on GaN are 2.3 eV for holes and 0.1 for electrons, against a measured 1.2 and 2.8 (Supardan and colleagues, 2019)."], "against_photoemission": "This very pair wasn't compared. In the check's Al₂O₃ on GaN, the insulator's conduction edge over the channel's valence edge is 0.13 eV above the median of 3 series of measurements (whose values span 0.8 eV), and the barrier for holes is within 0.1 eV of the median of 2 series of measurements (whose values span 0.8 eV). Nitrogen moves the valence edge, and this design may miss by another amount.", "quench_ps": 13.8, "partly_crystallised": false, "strongest_bragg_peak_of_the_cations": 0.296, "barriers_ev": {"electrons": 2.464, "holes": 0.42}, "r2scan_gap_at_one_k_point_ev": 0.543, "largest_force_left_ev_angstrom": 0.085, "structure_from_learned_potential": {"lattice_angstrom": [[9.567, 5.524, 0.0], [-9.567, 5.524, 0.0], [0.0, 0.0, 46.685]], "sites_fractional": [["Ga", 0.9983, 0.4979, 0.5979], ["Ga", 0.1699, 0.8271, 0.6026], ["Ga", 0.0029, 0.0006, 0.5956], ["Ga", 0.1678, 0.3369, 0.6027], ["Ga", 0.333, 0.6643, 0.6004], ["Ga", 0.3358, 0.1632, 0.6003], ["Ga", 0.5001, 0.4963, 0.601], ["Ga", 0.6652, 0.8317, 0.6037], ["Ga", 0.5017, 0.9981, 0.6], ["Ga", 0.6707, 0.3344, 0.5996], ["Ga", 0.8305, 0.6609, 0.5993], ["Ga", 0.8376, 0.1684, 0.6018], ["N", 0.1671, 0.6643, 0.5861], ["N", 0.3321, 0.9946, 0.5873], ["N", 0.1693, 0.1682, 0.588], ["N", 0.3346, 0.4977, 0.5874], ["N", 0.5017, 0.8301, 0.5873], ["N", 0.5016, 0.3313, 0.5865], ["N", 0.6651, 0.6677, 0.588], ["N", 0.8334, 0.9977, 0.5882], ["N", 0.6709, 0.1667, 0.5874], ["N", 0.8331, 0.4982, 0.585], ["N", 0.0032, 0.8324, 0.5886], ["N", 0.9998, 0.3309, 0.5867], ["Ga", 0.1673, 0.6669, 0.5449], ["Ga", 0.3331, 0.9989, 0.5455], ["Ga", 0.1686, 0.1688, 0.5451], ["Ga", 0.3335, 0.4997, 0.5456], ["Ga", 0.5002, 0.8324, 0.5455], ["Ga", 0.5007, 0.3337, 0.5451], ["Ga", 0.6656, 0.667, 0.5458], ["Ga", 0.8315, 0.9993, 0.5452], ["Ga", 0.6675, 0.167, 0.5454], ["Ga", 0.833, 0.4993, 0.5441], ["Ga", 0.0011, 0.8321, 0.5451], ["Ga", 1.0, 0.3326, 0.5452], ["N", 0.0, 0.5, 0.5317], ["N", 0.1667, 0.8333, 0.5317], ["N", 0.0, 0.0, 0.5317], ["N", 0.1667, 0.3333, 0.5317], ["N", 0.3333, 0.6667, 0.5317], ["N", 0.3333, 0.1667, 0.5317], ["N", 0.5, 0.5, 0.5317], ["N", 0.6667, 0.8333, 0.5317], ["N", 0.5, 0.0, 0.5317], ["N", 0.6667, 0.3333, 0.5317], ["N", 0.8333, 0.6667, 0.5317], ["N", 0.8333, 0.1667, 0.5317], ["Ga", 0.0, 0.5, 0.4897], ["Ga", 0.1667, 0.8333, 0.4897], ["Ga", 0.0, 0.0, 0.4897], ["Ga", 0.1667, 0.3333, 0.4897], ["Ga", 0.3333, 0.6667, 0.4897], ["Ga", 0.3333, 0.1667, 0.4897], ["Ga", 0.5, 0.5, 0.4897], ["Ga", 0.6667, 0.8333, 0.4897], ["Ga", 0.5, 0.0, 0.4897], ["Ga", 0.6667, 0.3333, 0.4897], ["Ga", 0.8333, 0.6667, 0.4897], ["Ga", 0.8333, 0.1667, 0.4897], ["N", 0.1667, 0.6667, 0.476], ["N", 0.3333, 1.0, 0.476], ["N", 0.1667, 0.1667, 0.476], ["N", 0.3333, 0.5, 0.476], ["N", 0.5, 0.8333, 0.476], ["N", 0.5, 0.3333, 0.476], ["N", 0.6667, 0.6667, 0.476], ["N", 0.8333, 1.0, 0.476], ["N", 0.6667, 0.1667, 0.476], ["N", 0.8333, 0.5, 0.476], ["N", 0.0, 0.8333, 0.476], ["N", 1.0, 0.3333, 0.476], ["Ga", 0.1667, 0.6667, 0.4341], ["Ga", 0.3333, 1.0, 0.4341], ["Ga", 0.1667, 0.1667, 0.4341], ["Ga", 0.3333, 0.5, 0.4341], ["Ga", 0.5, 0.8333, 0.4341], ["Ga", 0.5, 0.3333, 0.4341], ["Ga", 0.6667, 0.6667, 0.4341], ["Ga", 0.8333, 1.0, 0.4341], ["Ga", 0.6667, 0.1667, 0.4341], ["Ga", 0.8333, 0.5, 0.4341], ["Ga", 0.0, 0.8333, 0.4341], ["Ga", 1.0, 0.3333, 0.4341], ["N", 0.0, 0.5, 0.4204], ["N", 0.1667, 0.8333, 0.4204], ["N", 0.0, 0.0, 0.4204], ["N", 0.1667, 0.3333, 0.4204], ["N", 0.3333, 0.6667, 0.4204], ["N", 0.3333, 0.1667, 0.4204], ["N", 0.5, 0.5, 0.4204], ["N", 0.6667, 0.8333, 0.4204], ["N", 0.5, 0.0, 0.4204], ["N", 0.6667, 0.3333, 0.4204], ["N", 0.8333, 0.6667, 0.4204], ["N", 0.8333, 0.1667, 0.4204], ["Ga", 0.0, 0.5, 0.3785], ["Ga", 0.1667, 0.8333, 0.3785], ["Ga", 0.0, 0.0, 0.3785], ["Ga", 0.1667, 0.3333, 0.3785], ["Ga", 0.3333, 0.6667, 0.3785], ["Ga", 0.3333, 0.1667, 0.3785], ["Ga", 0.5, 0.5, 0.3785], ["Ga", 0.6667, 0.8333, 0.3785], ["Ga", 0.5, 0.0, 0.3785], ["Ga", 0.6667, 0.3333, 0.3785], ["Ga", 0.8333, 0.6667, 0.3785], ["Ga", 0.8333, 0.1667, 0.3785], ["N", 0.1667, 0.6667, 0.3648], ["N", 0.3333, 1.0, 0.3648], ["N", 0.1667, 0.1667, 0.3648], ["N", 0.3333, 0.5, 0.3648], ["N", 0.5, 0.8333, 0.3648], ["N", 0.5, 0.3333, 0.3648], ["N", 0.6667, 0.6667, 0.3648], ["N", 0.8333, 1.0, 0.3648], ["N", 0.6667, 0.1667, 0.3648], ["N", 0.8333, 0.5, 0.3648], ["N", 0.0, 0.8333, 0.3648], ["N", 1.0, 0.3333, 0.3648], ["H", 0.3333, 1.0, 0.3429], ["H", 0.1667, 0.1667, 0.3429], ["H", 0.3333, 0.5, 0.3429], ["H", 0.5, 0.8333, 0.3429], ["H", 0.6667, 0.6667, 0.3429], ["H", 0.6667, 0.1667, 0.3429], ["H", 0.8333, 0.5, 0.3429], ["H", 0.0, 0.8333, 0.3429], ["H", 1.0, 0.3333, 0.3429], ["Ga", 0.9959, 0.4984, 0.0004], ["Ga", 0.1644, 0.8238, 0.0009], ["Ga", 0.9979, 0.9885, 0.9963], ["Ga", 0.1637, 0.3291, 0.0071], ["Ga", 0.3297, 0.6623, 0.9998], ["Ga", 0.3323, 0.1638, 0.9969], ["Ga", 0.5, 0.4988, 0.0021], ["Ga", 0.6652, 0.8347, 0.999], ["Ga", 0.4981, 0.9998, 0.0011], ["Ga", 0.6653, 0.3313, 1.0], ["Ga", 0.8288, 0.6624, 0.0025], ["Ga", 0.8293, 0.1621, 0.9995], ["N", 0.1651, 0.6584, 0.0148], ["N", 0.328, 0.9967, 0.0129], ["N", 0.1641, 0.1608, 0.0114], ["N", 0.3316, 0.4966, 0.0141], ["N", 0.494, 0.8293, 0.0136], ["N", 0.4962, 0.3295, 0.0137], ["N", 0.6642, 0.6682, 0.0144], ["N", 0.8381, 0.9998, 0.0125], ["N", 0.6667, 0.1659, 0.0147], ["N", 0.8307, 0.4966, 0.0148], ["N", 0.9987, 0.8277, 0.0144], ["N", 0.9965, 0.3295, 0.0135], ["Ga", 0.1668, 0.6658, 0.056], ["Ga", 0.3328, 0.9997, 0.0551], ["Ga", 0.1665, 0.1632, 0.0554], ["Ga", 0.3347, 0.5014, 0.0567], ["Ga", 0.4996, 0.8331, 0.0554], ["Ga", 0.4998, 0.332, 0.0554], ["Ga", 0.667, 0.6679, 0.056], ["Ga", 0.8345, 0.9999, 0.0547], ["Ga", 0.6669, 0.1668, 0.0559], ["Ga", 0.8329, 0.4995, 0.0562], ["Ga", 0.0001, 0.833, 0.0557], ["Ga", 0.9974, 0.3326, 0.0563], ["N", 0.0, 0.5, 0.0693], ["N", 0.1667, 0.8333, 0.0693], ["N", 0.0, 0.0, 0.0693], ["N", 0.1667, 0.3333, 0.0693], ["N", 0.3333, 0.6667, 0.0693], ["N", 0.3333, 0.1667, 0.0693], ["N", 0.5, 0.5, 0.0693], ["N", 0.6667, 0.8333, 0.0693], ["N", 0.5, 0.0, 0.0693], ["N", 0.6667, 0.3333, 0.0693], ["N", 0.8333, 0.6667, 0.0693], ["N", 0.8333, 0.1667, 0.0693], ["Ga", 0.0, 0.5, 0.1113], ["Ga", 0.1667, 0.8333, 0.1113], ["Ga", 0.0, 0.0, 0.1113], ["Ga", 0.1667, 0.3333, 0.1113], ["Ga", 0.3333, 0.6667, 0.1113], ["Ga", 0.3333, 0.1667, 0.1113], ["Ga", 0.5, 0.5, 0.1113], ["Ga", 0.6667, 0.8333, 0.1113], ["Ga", 0.5, 0.0, 0.1113], ["Ga", 0.6667, 0.3333, 0.1113], ["Ga", 0.8333, 0.6667, 0.1113], ["Ga", 0.8333, 0.1667, 0.1113], ["N", 0.1667, 0.6667, 0.125], ["N", 0.3333, 1.0, 0.125], ["N", 0.1667, 0.1667, 0.125], ["N", 0.3333, 0.5, 0.125], ["N", 0.5, 0.8333, 0.125], ["N", 0.5, 0.3333, 0.125], ["N", 0.6667, 0.6667, 0.125], ["N", 0.8333, 1.0, 0.125], ["N", 0.6667, 0.1667, 0.125], ["N", 0.8333, 0.5, 0.125], ["N", 0.0, 0.8333, 0.125], ["N", 1.0, 0.3333, 0.125], ["Ga", 0.1667, 0.6667, 0.1669], ["Ga", 0.3333, 1.0, 0.1669], ["Ga", 0.1667, 0.1667, 0.1669], ["Ga", 0.3333, 0.5, 0.1669], ["Ga", 0.5, 0.8333, 0.1669], ["Ga", 0.5, 0.3333, 0.1669], ["Ga", 0.6667, 0.6667, 0.1669], ["Ga", 0.8333, 1.0, 0.1669], ["Ga", 0.6667, 0.1667, 0.1669], ["Ga", 0.8333, 0.5, 0.1669], ["Ga", 0.0, 0.8333, 0.1669], ["Ga", 1.0, 0.3333, 0.1669], ["N", 0.0, 0.5, 0.1806], ["N", 0.1667, 0.8333, 0.1806], ["N", 0.0, 0.0, 0.1806], ["N", 0.1667, 0.3333, 0.1806], ["N", 0.3333, 0.6667, 0.1806], ["N", 0.3333, 0.1667, 0.1806], ["N", 0.5, 0.5, 0.1806], ["N", 0.6667, 0.8333, 0.1806], ["N", 0.5, 0.0, 0.1806], ["N", 0.6667, 0.3333, 0.1806], ["N", 0.8333, 0.6667, 0.1806], ["N", 0.8333, 0.1667, 0.1806], ["Ga", 0.0, 0.5, 0.2225], ["Ga", 0.1667, 0.8333, 0.2225], ["Ga", 0.0, 0.0, 0.2225], ["Ga", 0.1667, 0.3333, 0.2225], ["Ga", 0.3333, 0.6667, 0.2225], ["Ga", 0.3333, 0.1667, 0.2225], ["Ga", 0.5, 0.5, 0.2225], ["Ga", 0.6667, 0.8333, 0.2225], ["Ga", 0.5, 0.0, 0.2225], ["Ga", 0.6667, 0.3333, 0.2225], ["Ga", 0.8333, 0.6667, 0.2225], ["Ga", 0.8333, 0.1667, 0.2225], ["N", 0.1667, 0.6667, 0.2362], ["N", 0.3333, 1.0, 0.2362], ["N", 0.1667, 0.1667, 0.2362], ["N", 0.3333, 0.5, 0.2362], ["N", 0.5, 0.8333, 0.2362], ["N", 0.5, 0.3333, 0.2362], ["N", 0.6667, 0.6667, 0.2362], ["N", 0.8333, 1.0, 0.2362], ["N", 0.6667, 0.1667, 0.2362], ["N", 0.8333, 0.5, 0.2362], ["N", 0.0, 0.8333, 0.2362], ["N", 1.0, 0.3333, 0.2362], ["H", 0.3333, 1.0, 0.2581], ["H", 0.1667, 0.1667, 0.2581], ["H", 0.3333, 0.5, 0.2581], ["H", 0.5, 0.8333, 0.2581], ["H", 0.6667, 0.6667, 0.2581], ["H", 0.6667, 0.1667, 0.2581], ["H", 0.8333, 0.5, 0.2581], ["H", 0.0, 0.8333, 0.2581], ["H", 1.0, 0.3333, 0.2581], ["O", 0.8339, 0.3697, 0.6821], ["Al", 0.1833, 0.3211, 0.7202], ["Al", 0.0804, 0.0435, 0.6988], ["O", 0.0212, 0.2828, 0.8256], ["O", 0.8283, 0.3473, 0.801], ["O", 0.3167, 0.6679, 0.7673], ["O", 0.9444, 0.439, 0.7404], ["O", 0.7826, 0.3111, 0.9082], ["O", 0.3093, 0.6484, 0.6396], ["O", 0.0929, 0.7006, 0.8653], ["O", 0.2335, 0.6367, 0.8241], ["O", 0.3555, 0.1724, 0.9575], ["O", 0.0849, 0.5036, 0.9118], ["O", 0.5085, 0.537, 0.7567], ["N", 0.3399, 0.9756, 0.8249], ["O", 0.7373, 0.7953, 0.7567], ["N", 0.6687, 0.345, 0.959], ["O", 0.657, 0.8662, 0.9618], ["Al", 0.66, 0.5051, 0.9479], ["O", 0.493, 0.4694, 0.6405], ["Al", 0.1634, 0.4105, 0.8993], ["O", 0.3663, 0.1665, 0.6388], ["O", 0.2372, 0.5095, 0.8672], ["La", 0.0842, 0.7316, 0.7211], ["Al", 0.1167, 0.5602, 0.8547], ["O", 0.0374, 0.2939, 0.6973], ["Al", 0.6077, 0.6808, 0.7332], ["Al", 0.6723, 0.0095, 0.656], ["Al", 0.8825, 0.9969, 0.8109], ["O", 0.3471, 0.4166, 0.7042], ["O", 0.903, 0.9692, 0.7116], ["O", 0.1851, 0.8024, 0.6417], ["Al", 0.6319, 0.0374, 0.7852], ["Al", 0.7727, 0.319, 0.758], ["Al", 0.9887, 0.784, 0.949], ["O", 0.7551, 0.5409, 0.8257], ["La", 0.0754, 0.4559, 0.7883], ["Al", 0.3601, 0.5245, 0.7728], ["O", 0.6451, 0.2409, 0.7292], ["O", 0.0839, 0.2367, 0.8873], ["O", 0.5042, 0.3159, 0.8195], ["Al", 0.7105, 0.6676, 0.8395], ["O", 0.0061, 0.7213, 0.9159], ["N", 0.1962, 0.3639, 0.7602], ["O", 0.637, 0.5142, 0.9114], ["Al", 0.4655, 0.8217, 0.8994], ["O", 0.6769, 0.3591, 0.6398], ["O", 0.3617, 0.5002, 0.8105], ["Al", 0.1674, 0.8046, 0.8968], ["O", 0.1289, 0.7605, 0.9632], ["O", 0.8226, 0.6385, 0.6375], ["O", 0.5149, 0.5207, 0.9622], ["O", 0.9855, 0.4787, 0.9609], ["Al", 0.1019, 0.2213, 0.8502], ["O", 0.7041, 0.4333, 0.7689], ["Al", 0.6648, 0.2434, 0.6908], ["O", 0.0195, 0.9488, 0.9593], ["O", 0.7759, 0.1543, 0.7581], ["Al", 0.5098, 0.1775, 0.9453], ["O", 0.9907, 0.515, 0.6373], ["Al", 0.6573, 0.007, 0.9457], ["Al", 0.6578, 0.0767, 0.7287], ["Al", 0.2933, 0.7963, 0.8031], ["O", 0.9902, 0.8323, 0.7484], ["O", 0.4954, 0.1805, 0.9075], ["O", 0.5215, 0.0369, 0.9622], ["Al", 0.8405, 0.2477, 0.8322], ["La", 0.8455, 0.7906, 0.6738], ["O", 0.841, 0.1488, 0.6422], ["Al", 0.4117, 0.1395, 0.8042], ["O", 0.7683, 0.0672, 0.8125], ["O", 0.9381, 0.4239, 0.8525], ["O", 0.6597, 0.1499, 0.8535], ["O", 0.5432, 0.9479, 0.7521], ["Al", 0.3874, 0.6305, 0.8446], ["O", 0.671, 0.8509, 0.6443], ["Al", 0.8453, 0.5077, 0.657], ["La", 0.3523, 0.9853, 0.6729], ["Al", 0.6372, 0.1554, 0.8928], ["O", 0.5044, 0.6819, 0.9118], ["O", 0.0114, 0.047, 0.8376], ["O", 0.2885, 0.4093, 0.9227], ["La", 0.4354, 0.5975, 0.6743], ["O", 0.3033, 0.1666, 0.7806], ["La", 0.8501, 0.5313, 0.8846], ["Al", 0.1614, 0.1744, 0.7655], ["O", 0.3003, 0.6176, 0.9602], ["Al", 0.903, 0.9283, 0.747], ["O", 0.493, 0.8886, 0.8045], ["O", 0.652, 0.6337, 0.7008], ["Al", 0.1546, 0.628, 0.9409], ["N", 0.4547, 0.8069, 0.8608], ["O", 0.5169, 0.2659, 0.6859], ["O", 0.9837, 0.0459, 0.7772], ["Al", 0.5061, 0.3243, 0.6512], ["O", 0.1105, 0.7376, 0.7925], ["N", 0.5252, 0.5731, 0.8532], ["Al", 0.0112, 0.215, 0.6606], ["O", 0.1217, 0.9139, 0.6907], ["O", 0.0315, 0.0695, 0.6638], ["Al", 0.9837, 0.4202, 0.7032], ["Al", 0.4065, 0.7921, 0.7384], ["O", 0.8096, 0.1736, 0.9593], ["O", 0.5242, 0.9985, 0.6385], ["Al", 0.5017, 0.9625, 0.84], ["Al", 0.1532, 0.6324, 0.6532], ["O", 0.1456, 0.3425, 0.6406], ["La", 0.1122, 0.9048, 0.8387], ["O", 0.4877, 0.7228, 0.7186], ["N", 0.6381, 0.0646, 0.6903], ["O", 0.2793, 0.2632, 0.8511], ["Al", 0.6752, 0.3718, 0.8057], ["O", 0.3205, 0.8482, 0.7152], ["O", 0.8098, 0.8087, 0.8153], ["O", 0.7797, 0.7129, 0.8743], ["O", 0.9096, 0.6265, 0.6871], ["O", 0.2879, 0.7717, 0.9149], ["Al", 0.419, 0.4042, 0.8336], ["Al", 0.4075, 0.5641, 0.9401], ["La", 0.4607, 0.3231, 0.734], ["La", 0.2746, 0.1855, 0.9061], ["N", 0.1875, 0.1588, 0.7267], ["O", 0.1939, 0.967, 0.8858], ["O", 0.5774, 0.1704, 0.7906], ["O", 0.1322, 0.5732, 0.6893], ["Al", 0.8299, 0.3357, 0.9448], ["Al", 0.6059, 0.6286, 0.89], ["O", 0.8186, 0.6523, 0.9619], ["La", 0.8578, 0.6726, 0.7809], ["N", 0.606, 0.995, 0.9093]]}, "structure_after_r2scan": {"lattice_angstrom": [[9.567, 5.524, 0.0], [-9.567, 5.524, 0.0], [0.0, 0.0, 46.685]], "sites_fractional": [["Ga", 0.9993, 0.5008, 0.5984], ["Ga", 0.1709, 0.8304, 0.6027], ["Ga", 0.0039, 0.0039, 0.5968], ["Ga", 0.1683, 0.3399, 0.6028], ["Ga", 0.3336, 0.6672, 0.6006], ["Ga", 0.3367, 0.1664, 0.6003], ["Ga", 0.5008, 0.4994, 0.601], ["Ga", 0.6661, 0.8351, 0.6042], ["Ga", 0.5021, 0.0007, 0.6005], ["Ga", 0.6715, 0.3371, 0.5999], ["Ga", 0.8311, 0.6638, 0.5999], ["Ga", 0.8381, 0.1712, 0.602], ["N", 0.1679, 0.6669, 0.5861], ["N", 0.3332, 0.9978, 0.5873], ["N", 0.17, 0.171, 0.5881], ["N", 0.3353, 0.5007, 0.5874], ["N", 0.5024, 0.833, 0.5875], ["N", 0.5029, 0.3345, 0.5864], ["N", 0.6659, 0.6706, 0.588], ["N", 0.8345, 0.0005, 0.5883], ["N", 0.6713, 0.1693, 0.5875], ["N", 0.834, 0.5011, 0.5852], ["N", 0.0039, 0.8355, 0.5886], ["N", 0.9999, 0.3337, 0.5867], ["Ga", 0.1673, 0.667, 0.5451], ["Ga", 0.3332, 0.9992, 0.5457], ["Ga", 0.1684, 0.1689, 0.5454], ["Ga", 0.3335, 0.5001, 0.5458], ["Ga", 0.5004, 0.8328, 0.5459], ["Ga", 0.5008, 0.334, 0.5452], ["Ga", 0.6658, 0.6675, 0.5461], ["Ga", 0.8317, 0.9996, 0.5456], ["Ga", 0.6675, 0.1674, 0.5457], ["Ga", 0.8331, 0.4996, 0.5445], ["Ga", 0.0011, 0.8327, 0.5456], ["Ga", 0.9998, 0.3331, 0.5454], ["N", 0.0, 0.5, 0.5317], ["N", 0.1667, 0.8333, 0.5317], ["N", 0.0, 0.0, 0.5317], ["N", 0.1667, 0.3333, 0.5317], ["N", 0.3333, 0.6667, 0.5317], ["N", 0.3333, 0.1667, 0.5317], ["N", 0.5, 0.5, 0.5317], ["N", 0.6667, 0.8333, 0.5317], ["N", 0.5, 0.0, 0.5317], ["N", 0.6667, 0.3333, 0.5317], ["N", 0.8333, 0.6667, 0.5317], ["N", 0.8333, 0.1667, 0.5317], ["Ga", 0.0, 0.5, 0.4897], ["Ga", 0.1667, 0.8333, 0.4897], ["Ga", 0.0, 0.0, 0.4897], ["Ga", 0.1667, 0.3333, 0.4897], ["Ga", 0.3333, 0.6667, 0.4897], ["Ga", 0.3333, 0.1667, 0.4897], ["Ga", 0.5, 0.5, 0.4897], ["Ga", 0.6667, 0.8333, 0.4897], ["Ga", 0.5, 0.0, 0.4897], ["Ga", 0.6667, 0.3333, 0.4897], ["Ga", 0.8333, 0.6667, 0.4897], ["Ga", 0.8333, 0.1667, 0.4897], ["N", 0.1667, 0.6667, 0.476], ["N", 0.3333, 1.0, 0.476], ["N", 0.1667, 0.1667, 0.476], ["N", 0.3333, 0.5, 0.476], ["N", 0.5, 0.8333, 0.476], ["N", 0.5, 0.3333, 0.476], ["N", 0.6667, 0.6667, 0.476], ["N", 0.8333, 1.0, 0.476], ["N", 0.6667, 0.1667, 0.476], ["N", 0.8333, 0.5, 0.476], ["N", 0.0, 0.8333, 0.476], ["N", 1.0, 0.3333, 0.476], ["Ga", 0.1667, 0.6667, 0.4341], ["Ga", 0.3333, 1.0, 0.4341], ["Ga", 0.1667, 0.1667, 0.4341], ["Ga", 0.3333, 0.5, 0.4341], ["Ga", 0.5, 0.8333, 0.4341], ["Ga", 0.5, 0.3333, 0.4341], ["Ga", 0.6667, 0.6667, 0.4341], ["Ga", 0.8333, 1.0, 0.4341], ["Ga", 0.6667, 0.1667, 0.4341], ["Ga", 0.8333, 0.5, 0.4341], ["Ga", 0.0, 0.8333, 0.4341], ["Ga", 1.0, 0.3333, 0.4341], ["N", 0.0, 0.5, 0.4204], ["N", 0.1667, 0.8333, 0.4204], ["N", 0.0, 0.0, 0.4204], ["N", 0.1667, 0.3333, 0.4204], ["N", 0.3333, 0.6667, 0.4204], ["N", 0.3333, 0.1667, 0.4204], ["N", 0.5, 0.5, 0.4204], ["N", 0.6667, 0.8333, 0.4204], ["N", 0.5, 0.0, 0.4204], ["N", 0.6667, 0.3333, 0.4204], ["N", 0.8333, 0.6667, 0.4204], ["N", 0.8333, 0.1667, 0.4204], ["Ga", 0.0, 0.5, 0.3785], ["Ga", 0.1667, 0.8333, 0.3785], ["Ga", 0.0, 0.0, 0.3785], ["Ga", 0.1667, 0.3333, 0.3785], ["Ga", 0.3333, 0.6667, 0.3785], ["Ga", 0.3333, 0.1667, 0.3785], ["Ga", 0.5, 0.5, 0.3785], ["Ga", 0.6667, 0.8333, 0.3785], ["Ga", 0.5, 0.0, 0.3785], ["Ga", 0.6667, 0.3333, 0.3785], ["Ga", 0.8333, 0.6667, 0.3785], ["Ga", 0.8333, 0.1667, 0.3785], ["N", 0.1667, 0.6667, 0.3648], ["N", 0.3333, 1.0, 0.3648], ["N", 0.1667, 0.1667, 0.3648], ["N", 0.3333, 0.5, 0.3648], ["N", 0.5, 0.8333, 0.3648], ["N", 0.5, 0.3333, 0.3648], ["N", 0.6667, 0.6667, 0.3648], ["N", 0.8333, 1.0, 0.3648], ["N", 0.6667, 0.1667, 0.3648], ["N", 0.8333, 0.5, 0.3648], ["N", 0.0, 0.8333, 0.3648], ["N", 1.0, 0.3333, 0.3648], ["H", 0.3333, 1.0, 0.3429], ["H", 0.1667, 0.1667, 0.3429], ["H", 0.3333, 0.5, 0.3429], ["H", 0.5, 0.8333, 0.3429], ["H", 0.6667, 0.6667, 0.3429], ["H", 0.6667, 0.1667, 0.3429], ["H", 0.8333, 0.5, 0.3429], ["H", 0.0, 0.8333, 0.3429], ["H", 1.0, 0.3333, 0.3429], ["Ga", 0.9968, 0.5013, 0.0003], ["Ga", 0.1647, 0.8267, 0.0008], ["Ga", 0.9983, 0.9913, 0.9968], ["Ga", 0.1642, 0.3317, 0.0065], ["Ga", 0.3302, 0.6653, 0.9996], ["Ga", 0.3332, 0.167, 0.9966], ["Ga", 0.5002, 0.5016, 0.0017], ["Ga", 0.6656, 0.8378, 0.9988], ["Ga", 0.4988, 0.0027, 0.0006], ["Ga", 0.6662, 0.3346, 0.9995], ["Ga", 0.8296, 0.6651, 0.0022], ["Ga", 0.8299, 0.1654, 0.9991], ["N", 0.1658, 0.6612, 0.0148], ["N", 0.3288, 0.9995, 0.0128], ["N", 0.1652, 0.1635, 0.0117], ["N", 0.3321, 0.4993, 0.014], ["N", 0.4944, 0.8323, 0.0136], ["N", 0.4971, 0.3327, 0.0136], ["N", 0.665, 0.6709, 0.0143], ["N", 0.8384, 0.0029, 0.0126], ["N", 0.6673, 0.1687, 0.0146], ["N", 0.8314, 0.4994, 0.0148], ["N", 0.9989, 0.8297, 0.0145], ["N", 0.9973, 0.3321, 0.0135], ["Ga", 0.1667, 0.6661, 0.0559], ["Ga", 0.3329, 0.0001, 0.0549], ["Ga", 0.1666, 0.1636, 0.0551], ["Ga", 0.3347, 0.5017, 0.0564], ["Ga", 0.4995, 0.8335, 0.0552], ["Ga", 0.4998, 0.3325, 0.0552], ["Ga", 0.6671, 0.6683, 0.0558], ["Ga", 0.8345, 0.0005, 0.0546], ["Ga", 0.6668, 0.1673, 0.0556], ["Ga", 0.8327, 0.4996, 0.0559], ["Ga", 0.9999, 0.833, 0.0557], ["Ga", 0.9975, 0.3329, 0.056], ["N", 0.0, 0.5, 0.0693], ["N", 0.1667, 0.8333, 0.0693], ["N", 0.0, 0.0, 0.0693], ["N", 0.1667, 0.3333, 0.0693], ["N", 0.3333, 0.6667, 0.0693], ["N", 0.3333, 0.1667, 0.0693], ["N", 0.5, 0.5, 0.0693], ["N", 0.6667, 0.8333, 0.0693], ["N", 0.5, 0.0, 0.0693], ["N", 0.6667, 0.3333, 0.0693], ["N", 0.8333, 0.6667, 0.0693], ["N", 0.8333, 0.1667, 0.0693], ["Ga", 0.0, 0.5, 0.1113], ["Ga", 0.1667, 0.8333, 0.1113], ["Ga", 0.0, 0.0, 0.1113], ["Ga", 0.1667, 0.3333, 0.1113], ["Ga", 0.3333, 0.6667, 0.1113], ["Ga", 0.3333, 0.1667, 0.1113], ["Ga", 0.5, 0.5, 0.1113], ["Ga", 0.6667, 0.8333, 0.1113], ["Ga", 0.5, 0.0, 0.1113], ["Ga", 0.6667, 0.3333, 0.1113], ["Ga", 0.8333, 0.6667, 0.1113], ["Ga", 0.8333, 0.1667, 0.1113], ["N", 0.1667, 0.6667, 0.125], ["N", 0.3333, 1.0, 0.125], ["N", 0.1667, 0.1667, 0.125], ["N", 0.3333, 0.5, 0.125], ["N", 0.5, 0.8333, 0.125], ["N", 0.5, 0.3333, 0.125], ["N", 0.6667, 0.6667, 0.125], ["N", 0.8333, 1.0, 0.125], ["N", 0.6667, 0.1667, 0.125], ["N", 0.8333, 0.5, 0.125], ["N", 0.0, 0.8333, 0.125], ["N", 1.0, 0.3333, 0.125], ["Ga", 0.1667, 0.6667, 0.1669], ["Ga", 0.3333, 1.0, 0.1669], ["Ga", 0.1667, 0.1667, 0.1669], ["Ga", 0.3333, 0.5, 0.1669], ["Ga", 0.5, 0.8333, 0.1669], ["Ga", 0.5, 0.3333, 0.1669], ["Ga", 0.6667, 0.6667, 0.1669], ["Ga", 0.8333, 1.0, 0.1669], ["Ga", 0.6667, 0.1667, 0.1669], ["Ga", 0.8333, 0.5, 0.1669], ["Ga", 0.0, 0.8333, 0.1669], ["Ga", 1.0, 0.3333, 0.1669], ["N", 0.0, 0.5, 0.1806], ["N", 0.1667, 0.8333, 0.1806], ["N", 0.0, 0.0, 0.1806], ["N", 0.1667, 0.3333, 0.1806], ["N", 0.3333, 0.6667, 0.1806], ["N", 0.3333, 0.1667, 0.1806], ["N", 0.5, 0.5, 0.1806], ["N", 0.6667, 0.8333, 0.1806], ["N", 0.5, 0.0, 0.1806], ["N", 0.6667, 0.3333, 0.1806], ["N", 0.8333, 0.6667, 0.1806], ["N", 0.8333, 0.1667, 0.1806], ["Ga", 0.0, 0.5, 0.2225], ["Ga", 0.1667, 0.8333, 0.2225], ["Ga", 0.0, 0.0, 0.2225], ["Ga", 0.1667, 0.3333, 0.2225], ["Ga", 0.3333, 0.6667, 0.2225], ["Ga", 0.3333, 0.1667, 0.2225], ["Ga", 0.5, 0.5, 0.2225], ["Ga", 0.6667, 0.8333, 0.2225], ["Ga", 0.5, 0.0, 0.2225], ["Ga", 0.6667, 0.3333, 0.2225], ["Ga", 0.8333, 0.6667, 0.2225], ["Ga", 0.8333, 0.1667, 0.2225], ["N", 0.1667, 0.6667, 0.2362], ["N", 0.3333, 1.0, 0.2362], ["N", 0.1667, 0.1667, 0.2362], ["N", 0.3333, 0.5, 0.2362], ["N", 0.5, 0.8333, 0.2362], ["N", 0.5, 0.3333, 0.2362], ["N", 0.6667, 0.6667, 0.2362], ["N", 0.8333, 1.0, 0.2362], ["N", 0.6667, 0.1667, 0.2362], ["N", 0.8333, 0.5, 0.2362], ["N", 0.0, 0.8333, 0.2362], ["N", 1.0, 0.3333, 0.2362], ["H", 0.3333, 1.0, 0.2581], ["H", 0.1667, 0.1667, 0.2581], ["H", 0.3333, 0.5, 0.2581], ["H", 0.5, 0.8333, 0.2581], ["H", 0.6667, 0.6667, 0.2581], ["H", 0.6667, 0.1667, 0.2581], ["H", 0.8333, 0.5, 0.2581], ["H", 0.0, 0.8333, 0.2581], ["H", 1.0, 0.3333, 0.2581], ["O", 0.836, 0.3775, 0.6819], ["Al", 0.1865, 0.332, 0.72], ["Al", 0.0837, 0.0554, 0.6985], ["O", 0.022, 0.2971, 0.8252], ["O", 0.8295, 0.3607, 0.8001], ["O", 0.319, 0.674, 0.7651], ["O", 0.9479, 0.4537, 0.7401], ["O", 0.7859, 0.3209, 0.9079], ["O", 0.3109, 0.6557, 0.6397], ["O", 0.0933, 0.7116, 0.8652], ["O", 0.2332, 0.652, 0.8235], ["O", 0.3573, 0.1797, 0.9575], ["O", 0.087, 0.5127, 0.9122], ["O", 0.5123, 0.5506, 0.7565], ["N", 0.3351, 0.9884, 0.8258], ["O", 0.736, 0.8134, 0.7568], ["N", 0.6698, 0.3518, 0.9586], ["O", 0.656, 0.8732, 0.962], ["Al", 0.6603, 0.5119, 0.9473], ["O", 0.4939, 0.4756, 0.6404], ["Al", 0.1646, 0.4215, 0.8986], ["O", 0.3688, 0.1742, 0.6386], ["O", 0.2357, 0.5206, 0.8665], ["La", 0.0894, 0.7412, 0.723], ["Al", 0.1164, 0.5719, 0.8536], ["O", 0.0398, 0.3047, 0.6971], ["Al", 0.6104, 0.6946, 0.7333], ["Al", 0.6735, 0.0167, 0.6566], ["Al", 0.8823, 0.0097, 0.8103], ["O", 0.3498, 0.429, 0.7037], ["O", 0.9058, 0.9849, 0.711], ["O", 0.1877, 0.8109, 0.6416], ["Al", 0.6303, 0.0506, 0.7854], ["Al", 0.7776, 0.3339, 0.7579], ["Al", 0.9891, 0.7901, 0.9487], ["O", 0.755, 0.5526, 0.8255], ["La", 0.0824, 0.4725, 0.7873], ["Al", 0.3621, 0.5352, 0.7722], ["O", 0.6492, 0.2539, 0.729], ["O", 0.0837, 0.2476, 0.8869], ["O", 0.5042, 0.3307, 0.8196], ["Al", 0.7107, 0.6794, 0.8393], ["O", 0.0071, 0.7282, 0.9158], ["N", 0.1991, 0.3743, 0.7597], ["O", 0.636, 0.523, 0.9111], ["Al", 0.4685, 0.8342, 0.8992], ["O", 0.6786, 0.3666, 0.6397], ["O", 0.3615, 0.5148, 0.81], ["Al", 0.1686, 0.8144, 0.8967], ["O", 0.1285, 0.7659, 0.9633], ["O", 0.8236, 0.6456, 0.6379], ["O", 0.5158, 0.5283, 0.962], ["O", 0.9863, 0.4844, 0.9611], ["Al", 0.1011, 0.2349, 0.8497], ["O", 0.7041, 0.4455, 0.7685], ["Al", 0.6671, 0.2519, 0.6908], ["O", 0.0181, 0.9529, 0.9598], ["O", 0.7768, 0.1674, 0.7585], ["Al", 0.5102, 0.1834, 0.9448], ["O", 0.9937, 0.5247, 0.6374], ["Al", 0.6596, 0.0146, 0.9454], ["Al", 0.6606, 0.0886, 0.729], ["Al", 0.2912, 0.8157, 0.804], ["O", 0.9813, 0.8389, 0.7464], ["O", 0.4986, 0.1893, 0.9071], ["O", 0.5228, 0.0439, 0.962], ["Al", 0.8419, 0.2613, 0.8311], ["La", 0.851, 0.797, 0.6756], ["O", 0.8417, 0.155, 0.6422], ["Al", 0.4102, 0.1529, 0.805], ["O", 0.7682, 0.0798, 0.8122], ["O", 0.937, 0.4371, 0.8517], ["O", 0.6584, 0.1608, 0.8532], ["O", 0.5426, 0.9619, 0.7522], ["Al", 0.3877, 0.6454, 0.8442], ["O", 0.6719, 0.857, 0.6445], ["Al", 0.848, 0.5158, 0.6574], ["La", 0.3513, 0.995, 0.6736], ["Al", 0.6415, 0.1649, 0.8925], ["O", 0.5077, 0.6941, 0.9117], ["O", 0.0105, 0.0607, 0.8372], ["O", 0.2923, 0.4209, 0.9217], ["La", 0.4418, 0.6093, 0.6744], ["O", 0.3044, 0.1786, 0.7806], ["La", 0.8492, 0.5412, 0.8835], ["Al", 0.1637, 0.1864, 0.7651], ["O", 0.3022, 0.6249, 0.9601], ["Al", 0.902, 0.9424, 0.7464], ["O", 0.4886, 0.9033, 0.8045], ["O", 0.6558, 0.6414, 0.7018], ["Al", 0.157, 0.6373, 0.9406], ["N", 0.4531, 0.82, 0.8608], ["O", 0.5184, 0.2735, 0.6858], ["O", 0.9848, 0.0573, 0.7768], ["Al", 0.5079, 0.3315, 0.6513], ["O", 0.114, 0.7514, 0.7899], ["N", 0.5255, 0.5868, 0.8532], ["Al", 0.0124, 0.2238, 0.6609], ["O", 0.1212, 0.922, 0.6911], ["O", 0.0375, 0.0806, 0.6631], ["Al", 0.9865, 0.4317, 0.703], ["Al", 0.4115, 0.8046, 0.7381], ["O", 0.8111, 0.1809, 0.9593], ["O", 0.5258, 0.0055, 0.6388], ["Al", 0.4996, 0.976, 0.8402], ["Al", 0.1558, 0.6418, 0.6536], ["O", 0.1434, 0.3514, 0.6402], ["La", 0.1068, 0.9164, 0.8394], ["O", 0.4971, 0.7422, 0.7174], ["N", 0.6423, 0.0743, 0.6907], ["O", 0.2792, 0.2773, 0.8506], ["Al", 0.6741, 0.3829, 0.8053], ["O", 0.3235, 0.8606, 0.7154], ["O", 0.8116, 0.822, 0.8155], ["O", 0.7812, 0.7221, 0.874], ["O", 0.9145, 0.6335, 0.6874], ["O", 0.2894, 0.783, 0.9152], ["Al", 0.4187, 0.4198, 0.8331], ["Al", 0.4104, 0.5741, 0.9395], ["La", 0.4647, 0.3352, 0.7343], ["La", 0.2821, 0.2017, 0.9039], ["N", 0.1922, 0.1706, 0.7263], ["O", 0.1909, 0.977, 0.8867], ["O", 0.5757, 0.183, 0.7915], ["O", 0.1366, 0.5842, 0.6895], ["Al", 0.8328, 0.3435, 0.9443], ["Al", 0.6078, 0.6401, 0.8897], ["O", 0.8191, 0.6575, 0.9618], ["La", 0.8565, 0.6858, 0.7806], ["N", 0.6132, 0.0057, 0.909]]}, "definitions": "The barrier for holes is the channel's valence edge less the insulator's, and that for electrons is the insulator's conduction edge less the channel's. By our own rule, the glass's valence edge passes over one filled level for every 20 anions, which in oxides usually puts it 0.2 to 0.7 eV under the highest, and with nitrogen can put it further. Its conduction edge passes over up to as many empty levels that are spread over fewer than ten atoms.", "run_times": ["r²SCAN and HSE06 on the channel's crystal (4 atoms): 11 s on 16 vCPUs (Intel Xeon).", "melt, quench and vibrations of the glass with PET-MAD, 6 runs (119 atoms): 2,115 to 2,986 s each on 4 vCPUs (AMD EPYC).", "r²SCAN relaxation of the glass in the DFT code, 6 runs (119 atoms): 198 to 490 s each on 16 vCPUs (AMD EPYC, Intel Xeon).", "levels of the glass in the DFT code, once with HSE06 and twice with dielectric-dependent PBE0, 6 runs (119 atoms): 225 to 954 s each on 16 vCPUs (AMD EPYC, Intel Xeon).", "melt and quench of the insulator on the channel with PET-MAD, 10 runs (298 atoms): 746 to 1,863 s each on 16 vCPUs (AMD EPYC, Intel Xeon).", "r²SCAN relaxation of the stack in the DFT code, 10 runs (388 atoms): 363 to 1,277 s each on 16 vCPUs (AMD EPYC, Intel Xeon)."]}